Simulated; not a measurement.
{"formula": "Y2CuZn2", "space_group": "Immm", "property": "orbital make-up of the electronic states", "method": {"name": "r²SCAN, with Löwdin's projections of the states", "program": "our DFT code", "known_error": "In our tests on 61 crystals, our DFT code and VASP agreed within 0.05 eV on a centre and 1 point on a share nine times in ten, but another choice of orbitals often changes a share by 10 to 60% of itself, and typically moves a centre by 0.1 eV, or by 0.3 for an early metal's d and 0.7 for a metal's p."}, "notes": ["Our DFT code projects the states on free atoms' orbitals, made orthogonal by Löwdin's method, and our own script averages over energy, so counts and shares are approximate.", "A shell's centre is the mean energy of the middle 80% of its filled states, over all its element's atoms, and its marks are the means around their 10% and 90% points. Its count includes its share of the bonds, so a formally empty shell has one too.", "In our tests against measurement (in arXiv:1505.05245 and arXiv:2007.11150), r²SCAN put the d states of Zn and Cd 1.6 to 3.2 eV too high.", "Energies are from the Fermi level, and states are counted down to −12 eV, or −17 for Y 4d and Zn 3d. A shell may have gaps between its marks, so its centre is a mean and needn't be a level. Weight in a distant band can pull a mark far out, and the centre too.", "Densities of states are of both spins, and are converged to about 5%, except beside narrow peaks and in dips. Those at the Fermi level are averaged over about 0.1 eV, so beside a steep edge they take in its tail.", "The rest of the states lies in shells that aren't named, such as most elements' outer s, or in no orbital, as between the atoms. Most metals' empty p shells aren't projected on, so their neighbours' counts and shares take in part of that weight.", "The d shell of Y is wide enough to take in part of the neighbours' states, so its weight in the filled states and at the Fermi level can be too high."], "structure": {"cell": {"a": 4.29, "b": 5.217, "c": 9.093}, "sites": [["Y", "4i", 0, 0, 0.3054], ["Cu", "2b", 0, 0.5, 0.5], ["Zn", "4g", 0, 0.2499, 0]], "relaxed_in": "r²SCAN", "starting_structure": "a calculated one from the Alexandria database"}, "values": {"filled_shells": {"Y 4d": {"electrons_per_atom": 2.4, "centre_eV": -1.68, "lower_mark_eV": -5.1, "upper_mark_eV": -0.2}, "Cu 3d": {"electrons_per_atom": 9.7, "centre_eV": -3.14, "lower_mark_eV": -3.6, "upper_mark_eV": -2.7}, "Zn 3d": {"electrons_per_atom": 9.9, "centre_eV": -7.39, "lower_mark_eV": -7.7, "upper_mark_eV": -7.1}}, "states_at_the_fermi_level_per_eV_per_atom": 0.8, "mean_states_per_eV_per_atom_in_ranges_from_the_fermi_level": {"−1.5 to 0 eV": 0.6, "−0.3 to 0 eV": 0.79, "0 to 0.3 eV": 0.87, "0 to 1.5 eV": 0.8}, "shares_at_the_fermi_level_percent": {"Y 4d": 65, "Cu 3d": 3, "Zn 3d": 1, "the rest": 31}, "states_at_the_fermi_level_per_eV_per_atom_of_its_element": {"Y 4d": 1.31, "Cu 3d": 0.11, "Zn 3d": 0.012}}, "ground_state": {"method": "r²SCAN", "program": "our DFT code", "energy_above_hull_meV_per_atom": 85, "magnetic_order": "none"}, "notes_on_the_results": {"notes": ["Within 1.5 eV of the Fermi level the density of states, per eV and atom and averaged over about 0.1 eV, is highest (1.09) at +0.90 eV. It stays above half of that from −0.33 to +1.33 eV. Within 1.5 eV of the Fermi level it is lowest (0.38) at −1.20 eV."]}, "run_times": {"this_property": ["Our DFT code, r²SCAN single point with density of states (5 atoms, 9×9×9 k-mesh, 17×17×17 k-mesh for the density of states): 19 s on 16 vCPUs (Intel Xeon)."]}}